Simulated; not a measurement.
{"formula": "LuSbI6", "space_group": "C2", "property": "electric field gradients and quadrupole couplings", "method": {"name": "r²SCAN+rVV10", "program": "dft", "known_error": "In our tests on 74 crystals, 83 quadrupole couplings of various elements lay typically 10% from the measured ones, and within 25% four times in five, though small ones can be far off."}, "notes": ["The gradients are for atoms at rest. Vzz is the tensor's principal value of largest size. A coupling is the size of eQVzz/h, for the isotope's tabulated quadrupole moment Q (Stone, IAEA, INDC(NDS)-0833, 2021). A site's number counts its element's sites in the structure's order.", "Spin–orbit coupling is left out, which can move the gradients at and beside Lu, Sb and I. In our tests it moved some heavy elements' by next to nothing, and Bi's in Bi₂Se₃ by over half.", "The remaining notes are on the crystal's structure and ground state.", "The gap of a halide in r²SCAN+rVV10 is typically 25 to 35% too narrow, by our tests.", "With spin–orbit coupling a gap in r²SCAN+rVV10 is usually too narrow, so it needn't be nearer the real one than the gap without."], "caution": "Some of these results are doubtful; see the notes after them.", "structure": {"cell": {"a": 7.424, "b": 12.857, "c": 7.347, "beta": 109.47}, "sites": [["Lu", "2a", 0, 0, 0], ["Sb", "2a", 0, 0.3333, 0], ["I", "4c", 0.24, 0.1635, 0.253], ["I", "4c", 0.2441, 0.9977, 0.7514], ["I", "4c", 0.2482, 0.8385, 0.2492]], "relaxed_in": "r²SCAN+rVV10", "starting_structure": "a guess, made by putting other elements into another crystal's structure, and relaxing or resizing it with learned potentials"}, "values": {"sites": {"Lu": {"Vzz_1e21_V_per_m2": -0.39, "asymmetry": 0.43, "isotope": "175Lu", "quadrupole_coupling_size_MHz": 32.6, "highest_NQR_line_MHz": 6.86}, "Sb": {"Vzz_1e21_V_per_m2": -1.28, "asymmetry": 0.2, "isotope": "121Sb", "quadrupole_coupling_size_MHz": 16.8, "highest_NQR_line_MHz": 4.99}, "I1": {"Vzz_1e21_V_per_m2": 32.2, "asymmetry": 0.9, "Vzz_axis": "towards a neighbouring Sb", "isotope": "127I", "quadrupole_coupling_size_MHz": 535, "highest_NQR_line_MHz": 144}, "I2": {"Vzz_1e21_V_per_m2": 33.4, "asymmetry": 0.86, "Vzz_axis": "towards a neighbouring Sb", "isotope": "127I", "quadrupole_coupling_size_MHz": 556, "highest_NQR_line_MHz": 150}, "I3": {"Vzz_1e21_V_per_m2": 33.1, "asymmetry": 0.88, "Vzz_axis": "towards a neighbouring Sb", "isotope": "127I", "quadrupole_coupling_size_MHz": 551, "highest_NQR_line_MHz": 149}}}, "ground_state": {"method": "r²SCAN+rVV10", "program": "dft", "energy_above_hull_meV_per_atom": 3, "magnetic_order": "none"}, "notes_on_the_results": {"notes": ["By Löwdin's projections, I1's p orbital along the axis of Vzz holds 1.59 electrons, and the two across it 1.83 each on average; I2's p orbital along the axis of Vzz holds 1.58 electrons, and the two across it 1.83 each on average; I3's p orbital along the axis of Vzz holds 1.58 electrons, and the two across it 1.83 each on average. These counts move charge from anions to cations, so they compare only between sites with like neighbours, and to about 0.03 electron. In our tests such counts followed large changes of a gradient, but not always those of about 10%.", "Where the asymmetry is near 1, Vzz's sign and axis say little."]}, "run_times": {"this_property": ["r²SCAN+rVV10 single point with electric field gradients (8 atoms, 5×5×5 k-mesh): 83 s on 4 vCPUs (Intel Xeon).", "r²SCAN+rVV10 single point (8 atoms, 5×5×5 k-mesh): 2.0 min on 4 vCPUs (Intel Xeon).", "Together these used 14 vCPU-minutes."]}}